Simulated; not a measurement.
{"formula": "HoAsO4", "space_group": "I4_1/amd", "property": "band gap", "method": {"name": "HSE06, without phonons or spin–orbit coupling", "program": "our DFT code"}, "notes": ["Real 4f levels can lie within the gap, and absorb light below it.", "The remaining notes are on the crystal's structure and ground state.", "Ho is calculated as trivalent, with its 4f electrons held in the core, so their moment and levels are left out. Its PAW file is pslibrary's, regenerated with an added f projector that was set by agreement with VASP."], "caution": "The crystal's structure or ground state is in some doubt; see the notes after the results.", "structure": {"origin_choice": 2, "cell": {"a": 7.027, "c": 6.264}, "sites": [["Ho", "4a", 0, 0.75, 0.125], ["As", "4b", 0, 0.25, 0.375], ["O", "16h", 0, 0.068, 0.1995]], "relaxed_in": "r²SCAN", "starting_structure": "a calculated one from the Materials Project"}, "values": {"band_gap_eV": 6.07, "gap_type": "direct", "valence_top_at": "Γ", "conduction_bottom_at": "Γ", "least_direct_gap_eV": 6.07}, "ground_state": {"method": "r²SCAN", "program": "our DFT code", "energy_above_hull_meV_per_atom": 0, "band_gap_eV": 4.82, "magnetic_order_without_4f_moments": "none"}, "notes_on_the_results": {"notes": ["The remaining notes are on the crystal's structure and ground state.", "Only estimates put some other structures of this formula higher, so one may still be lower. They rest partly on a stored DFT result in our DFT code's r²SCAN+rVV10, shifted by a fit to the scale of our DFT code's r²SCAN, and partly on a structure that a learned potential relaxed, and DFT didn't."], "on_the_method": {"known_error": "In our tests on 19 crystals other than halides to which it gave over 6 eV, HSE06 missed the measured gap, mostly an edge of absorption, by 0.65 eV on average, and was usually too narrow."}}, "run_times": {"this_property": ["Our DFT code, HSE06 single point with band energies (12 atoms, 32 k-points, bands at 2 k-points): 27 s on 16 vCPUs (AMD EPYC)."]}}